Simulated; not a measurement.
{"material": "MoSeTe on HfS₂", "family": "stacked monolayers of transition-metal dichalcogenides", "design": {"first": "HfS2", "second": "MoSeTe"}, "what": "The band offsets of one monolayer on another. The barrier for an electron is the second sheet's conduction edge less the first's, and for a hole the first's valence edge less the second's. Where a sheet's two faces are of different elements, the one named last faces the other sheet. A polar sheet's free structure may be given either way up. No sheet's stability was tested. Structures are Cartesian, in Å.", "method": "Each free sheet is relaxed in r²SCAN+rVV10 within its structure type, after a rough relaxation in PBEsol. Its band edges against the vacuum are HSE06's, with r²SCAN's shift by spin–orbit coupling. A slightly strained common cell, relaxed in r²SCAN+rVV10, adds the dipole that joining makes. It stands for a twisted or incommensurate stack, on which the spacing and binding depend. The sheets' mixing of states and screening of each other are left out, as are excitons, and an alloy is one ordered cell. All is in VASP, without spin polarisation.", "check_against_measurements": {"summary": "Five measured barriers for electrons, all between dichalcogenides of Mo, W or Pt, were missed by 0.07 eV on average, and the difference between two that share a sheet by 0.13 eV, against 0.29 for predicting no change. Three are differences of excitons' energies that neglect their binding, so are probably too small (Baranowski 2017, Catanzaro 2023, Zhao 2024), one is converted from a valence offset (Li 2021, with Goryca 2019's gaps), and the only one from tunnelling spectra was missed by 0.26 eV (Zhang 2025). No polar sheet, no sheet of Zr, Hf or Pd, and no gap or binding energy was checked.", "properties": {"barrier for electrons": {"bar": "missed, with only five measured junctions and four independent changes, where it asks for six of each (their error in a change was 0.13 eV, against 0.29 for predicting none)", "least_change_taken_as_resolved": "0.3 eV"}}, "failed": {"barrier for holes": "an error in a change of 1.12 eV, against a bar of 0.35 and 1.07 for predicting no change, mostly through three doubtful measurements among nine"}}, "caution": "Some of these results are doubtful; see the notes after them.", "first": {"name": "HfS2", "formula": "HfS2", "structure_type": "octahedra, like CdI₂", "edges_against_the_facing_vacuum_eV": {"r2SCAN": {"valence": -6.692, "conduction": -5.065}, "HSE06": {"valence": -6.999, "conduction": -4.911}, "HSE06_with_spin_orbit_shift": {"valence": -6.925, "conduction": -4.918}}, "edges_in_this_cell's_zone": ["Γ", "M"], "gap_eV": 2.007, "least_direct_gap_eV": 2.883, "vacuum_rise_from_far_to_facing_side_eV": 0.0, "before_relaxing": {"symbols": ["S", "Hf", "S"], "cell": [[3.6465, 0.0, 0.0], [-1.82325, 3.157962, 0.0], [0.0, 0.0, 16.877623]], "positions": [[-0.0, 2.105308, 7.0], [0.0, 0.0, 8.438812], [1.82325, 1.052654, 9.877623]]}, "relaxed": {"symbols": ["S", "Hf", "S"], "cell": [[3.628752, 0.0, 0.0], [-1.814376, 3.142591, 0.0], [0.0, 0.0, 16.875097]], "positions": [[-0.0, 2.095061, 7.0], [-0.0, 0.0, 8.437548], [1.814376, 1.04753, 9.875097]]}}, "second": {"name": "MoSeTe", "formula": "MoTeSe", "structure_type": "trigonal prisms, like MoS₂", "edges_against_the_facing_vacuum_eV": {"r2SCAN": {"valence": -4.926, "conduction": -3.547}, "HSE06": {"valence": -5.104, "conduction": -3.388}, "HSE06_with_spin_orbit_shift": {"valence": -4.988, "conduction": -3.395}}, "edges_in_this_cell's_zone": ["K", "K"], "gap_eV": 1.592, "least_direct_gap_eV": 1.592, "vacuum_rise_from_far_to_facing_side_eV": -0.82, "before_relaxing": {"symbols": ["Se", "Mo", "Te"], "cell": [[3.3536, 0.0, 0.0], [-1.6768, 2.904303, 0.0], [0.0, 0.0, 17.613473]], "positions": [[-0.0, 1.936202, 7.0], [0.0, 0.0, 8.674731], [-0.0, 1.936202, 10.613473]]}, "relaxed": {"symbols": ["Se", "Mo", "Te"], "cell": [[3.423682, 0.0, 0.0], [-1.711841, 2.964995, 0.0], [0.0, 0.0, 17.458476]], "positions": [[-0.0, 1.976664, 7.0], [-0.0, 0.0, 8.606471], [-0.0, 1.976664, 10.458476]]}}, "alignment": "type II, with electrons in HfS₂ and holes in MoSeTe, 0.26 eV apart", "barriers_from_first_into_second_eV": {"electron": 1.329, "hole": -1.743}, "stack": {"principal_strains": [[-0.009, -0.009], [0.0092, 0.0092]], "spacing_A": 3.623, "rigid_binding_meV_per_A2": 15.88, "rise_of_second_sheet_by_the_dipole_eV": -0.194, "before_relaxing": {"symbols": ["S", "Hf", "S", "S", "Hf", "S", "S", "Hf", "S", "S", "Hf", "S", "S", "Hf", "S", "S", "Hf", "S", "S", "Hf", "S", "S", "Hf", "S", "S", "Hf", "S", "S", "Hf", "S", "S", "Hf", "S", "S", "Hf", "S", "Se", "Mo", "Te", "Se", "Mo", "Te", "Se", "Mo", "Te", "Se", "Mo", "Te", "Se", "Mo", "Te", "Se", "Mo", "Te", "Se", "Mo", "Te", "Se", "Mo", "Te", "Se", "Mo", "Te", "Se", "Mo", "Te", "Se", "Mo", "Te", "Se", "Mo", "Te", "Se", "Mo", "Te"], "cell": [[12.457825, 0.0, 0.0], [-6.228913, 10.788793, 0.0], [0.0, 0.0, 23.825573]], "positions": [[-1.038152, 8.990661, 7.0], [-3.114457, 8.990661, 8.437548], [-2.076305, 7.192529, 9.875097], [-1.038152, 5.394397, 7.0], [-3.114457, 5.394397, 8.437548], [-2.076305, 3.596264, 9.875097], [2.076304, 7.192529, 7.0], [-0.0, 7.192529, 8.437548], [1.038152, 5.394397, 9.875097], [5.190761, 8.990661, 7.0], [3.114456, 8.990661, 8.437548], [4.152608, 7.192529, 9.875097], [2.076304, 3.596264, 7.0], [-0.0, 3.596264, 8.437548], [1.038152, 1.798132, 9.875097], [5.190761, 5.394397, 7.0], [3.114456, 5.394397, 8.437548], [4.152608, 3.596264, 9.875097], [-4.152608, 7.192529, 7.0], [6.228912, 7.192529, 8.437548], [7.267064, 5.394397, 9.875097], [2.076305, 0.0, 7.0], [0.0, 0.0, 8.437548], [-5.190761, 8.990661, 9.875097], [5.190761, 1.798132, 7.0], [3.114456, 1.798132, 8.437548], [4.152608, -0.0, 9.875097], [8.305217, 3.596264, 7.0], [6.228913, 3.596264, 8.437548], [7.267064, 1.798132, 9.875097], [8.305217, 0.0, 7.0], [6.228913, 0.0, 8.437548], [1.038151, 8.990661, 9.875097], [-1.038152, 1.798132, 7.0], [9.343369, 1.798132, 8.437548], [10.381521, -0.0, 9.875097], [7.018059, 5.702714, 16.825573], [7.497207, 7.639164, 15.219102], [7.018059, 5.702714, 13.367097], [7.976354, 2.383085, 16.825573], [8.455501, 4.319536, 15.219102], [7.976354, 2.383085, 13.367097], [2.705735, 9.85225, 16.825573], [9.413795, 0.999907, 15.219102], [2.705735, 9.85225, 13.367097], [3.664029, 6.532621, 16.825573], [4.143177, 8.469072, 15.219102], [3.664029, 6.532621, 13.367097], [4.622324, 3.212992, 16.825573], [5.101471, 5.149443, 15.219102], [4.622324, 3.212992, 13.367097], [-0.648295, 10.682157, 16.825573], [6.059765, 1.829814, 15.219102], [-0.648295, 10.682157, 13.367097], [0.31, 7.362528, 16.825573], [0.789147, 9.298979, 15.219102], [0.31, 7.362528, 13.367097], [1.268294, 4.042899, 16.825573], [1.747441, 5.97935, 15.219102], [1.268294, 4.042899, 13.367097], [2.226588, 0.723271, 16.825573], [2.705736, 2.659721, 15.219102], [2.226588, 0.723271, 13.367097], [-3.04403, 8.192435, 16.825573], [-2.564883, 10.128886, 15.219102], [-3.04403, 8.192435, 13.367097], [-2.085736, 4.872807, 16.825573], [-1.606589, 6.809257, 15.219102], [-2.085736, 4.872807, 13.367097], [11.330384, 1.553178, 16.825573], [-0.648294, 3.489629, 15.219102], [11.330384, 1.553178, 13.367097], [6.059765, 9.022342, 16.825573], [0.31, 0.17, 15.219102], [6.059765, 9.022342, 13.367097]]}, "relaxed": {"symbols": ["S", "Hf", "S", "S", "Hf", "S", "S", "Hf", "S", "S", "Hf", "S", "S", "Hf", "S", "S", "Hf", "S", "S", "Hf", "S", "S", "Hf", "S", "S", "Hf", "S", "S", "Hf", "S", "S", "Hf", "S", "S", "Hf", "S", "Se", "Mo", "Te", "Se", "Mo", "Te", "Se", "Mo", "Te", "Se", "Mo", "Te", "Se", "Mo", "Te", "Se", "Mo", "Te", "Se", "Mo", "Te", "Se", "Mo", "Te", "Se", "Mo", "Te", "Se", "Mo", "Te", "Se", "Mo", "Te", "Se", "Mo", "Te", "Se", "Mo", "Te"], "cell": [[12.457825, 0.0, 0.0], [-6.228913, 10.788793, 0.0], [0.0, 0.0, 23.965059]], "positions": [[-1.039037, 8.989042, 7.000434], [-3.114805, 8.991134, 8.450296], [-2.074454, 7.191245, 9.906544], [-1.036309, 5.394116, 7.000265], [9.343269, 5.394738, 8.449822], [10.381775, 3.592623, 9.905754], [2.075127, 7.194623, 7.000335], [-0.000157, 7.192323, 8.45018], [1.037503, 5.39619, 9.906229], [5.190489, 8.989778, 7.000092], [3.114545, 8.99059, 8.45038], [4.155389, 7.196015, 9.901721], [2.074331, 3.59496, 7.000105], [-8.8e-05, 3.595856, 8.450866], [1.037425, 1.799929, 9.907644], [5.192484, 5.394793, 7.000182], [3.114177, 5.393749, 8.44967], [4.150539, 3.597688, 9.899291], [-4.152689, 7.194406, 7.00024], [6.228476, 7.192832, 8.449776], [7.267664, 5.392336, 9.89713], [2.078066, 0.000431, 7.000115], [-0.000177, 0.000211, 8.450937], [7.270117, 8.98984, 9.905244], [5.18919, 1.799325, 7.000237], [3.114449, 1.797913, 8.450405], [4.149592, 0.000121, 9.906575], [8.304638, 3.59368, 7.000164], [6.22927, 3.596271, 8.449467], [7.264708, 1.797094, 9.902654], [8.307223, -0.000539, 7.000248], [6.2294, 7.6e-05, 8.449897], [1.038404, 8.990814, 9.907895], [-1.039018, 1.799374, 7.0], [9.343954, 1.798288, 8.45059], [10.381499, 3.5e-05, 9.907499], [7.017944, 5.702836, 16.96424], [7.496771, 7.640333, 15.369399], [7.016423, 5.704872, 13.534819], [7.976185, 2.383223, 16.965059], [8.456062, 4.320421, 15.369871], [7.979046, 2.385614, 13.530289], [2.706043, 9.85246, 16.963715], [9.414312, 0.99987, 15.367839], [2.704844, 9.851527, 13.524458], [3.663885, 6.532535, 16.964902], [4.142187, 8.46877, 15.368726], [3.661245, 6.529533, 13.531186], [4.622317, 3.213065, 16.964952], [5.100925, 5.149121, 15.370878], [4.625229, 3.210571, 13.533273], [-0.648021, 10.682121, 16.963969], [6.060981, 1.829167, 15.369811], [-0.645414, 10.681608, 13.5257], [0.310221, 7.362376, 16.964222], [0.789329, 9.29854, 15.368284], [0.309197, 7.362042, 13.524358], [1.268169, 4.042624, 16.963964], [1.746403, 5.978727, 15.368896], [1.269175, 4.040875, 13.525866], [2.226437, 0.723256, 16.963734], [2.70591, 2.658861, 15.368541], [2.227933, 0.721595, 13.524862], [-3.044185, 8.192383, 16.964268], [-2.56426, 10.128959, 15.368172], [-3.04514, 8.194304, 13.526238], [-2.085641, 4.872432, 16.964622], [-1.6067, 6.810164, 15.368595], [-2.085574, 4.876579, 13.527023], [11.330404, 1.552984, 16.963896], [-0.648342, 3.489797, 15.367449], [11.330657, 1.554173, 13.523837], [6.059742, 9.022625, 16.964562], [0.309869, 0.170172, 15.367074], [6.056034, 9.022203, 13.527452]]}}, "notes_on_the_results": {"warnings": ["Whatever its alignment is said to be, the junction has next to no gap, by HSE06's or r²SCAN's edges or at the k-points of the strained stack. Electrons can then cross between the sheets, which the stack's coarse k-mesh counts badly, so the dipole, the barriers and the type of alignment are unreliable."]}, "run_times": ["r²SCAN+rVV10 relaxation of a free sheet in VASP, on 9×9 k-points, 2 runs (3 atoms): 265 to 276 s each on 16 vCPUs (Intel Xeon).", "r²SCAN and HSE06 bands of a free sheet in VASP, on 18×18 k-points, 2 runs (3 atoms): 206 to 312 s each on 16 vCPUs (Intel Xeon).", "r²SCAN bands of a free sheet with spin–orbit coupling in VASP, on 36×36 k-points, 2 runs (3 atoms): 416 to 525 s each on 16 vCPUs (AMD EPYC, Intel Xeon).", "r²SCAN+rVV10 search for the stack's spacing in VASP, on 2×2 k-points (75 atoms): 13,479 s on 60 vCPUs (AMD EPYC).", "r²SCAN+rVV10 relaxation of the stack in VASP, on 2×2 k-points (75 atoms): 1,740 s on 60 vCPUs (AMD EPYC).", "r²SCAN+rVV10 energy and dipole of the stack in VASP, on 2×2 k-points (75 atoms): 3,623 s on 60 vCPUs (AMD EPYC).", "r²SCAN+rVV10 energy and dipole of the stack's lower sheet in VASP, on 2×2 k-points (36 atoms): 550 s on 60 vCPUs (AMD EPYC).", "r²SCAN+rVV10 energy and dipole of the stack's upper sheet in VASP, on 2×2 k-points (39 atoms): 1,418 s on 60 vCPUs (AMD EPYC)."]}